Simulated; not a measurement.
{"formula": "K2BaBe2H8", "space_group": "R-3m", "property": "spin–orbit splittings at the band edges", "method": {"name": "r²SCAN with spin–orbit coupling", "program": "dft", "known_error": "In our tests on 11 semiconductors with no atom heavier than tellurium, r²SCAN's split-off energies were typically 5% under the measured ones (in Carrier and Wei, arXiv:cond-mat/0403409), while its gaps are usually too narrow, and its spin splittings have had only one test against measurement (Sakano et al., arXiv:1205.3005)."}, "notes": ["The bands, and so the gap, were made self-consistent with spin–orbit coupling, with no atom moved.", "The crystal has an inversion, which with time reversal keeps every level twofold, so no band's spins are split.", "Coordinates of k are in the reciprocal axes of the conventional cell.", "The remaining notes are on the crystal's structure and ground state.", "The gap in r²SCAN is typically 20 to 30% too narrow, by our tests."], "structure": {"cell": {"a": 5.239, "c": 21.865}, "sites": [["K", "6c", 0, 0, 0.2042], ["Ba", "3a", 0, 0, 0], ["Be", "6c", 0, 0, 0.4082], ["H", "6c", 0, 0, 0.3407], ["H", "18h", 0.1509, 0.8491, 0.5702]], "relaxed_in": "r²SCAN", "starting_structure": "a calculated one, made by putting other elements into a structure from the Materials Project or the Crystallography Open Database and relaxing it with the learned potential PET-OMat"}, "values": {"r²SCAN_gap_without_the_coupling_eV": 4.51, "r²SCAN_gap_with_the_coupling_eV": 4.51, "valence_top_at": "Γ", "conduction_bottom_at": "zone-boundary point k = (0, 0.5, 1)", "valence_spin_splitting_meV": 0, "valence_spin_splitting_coefficient_α_eV_Å": 0, "conduction_spin_splitting_meV": 0, "conduction_spin_splitting_coefficient_α_eV_Å": 0}, "ground_state": {"method": "r²SCAN", "program": "dft", "energy_above_hull_meV_per_atom": 13, "magnetic_order": "none"}, "notes_on_the_results": {"notes": ["Without the coupling, neither edge is a threefold level that lies clear of the other bands, so no split-off energy is given."]}, "run_times": {"this_property": ["r²SCAN+SOC single point with band energies (13 atoms, 108 k-points, with a search for the band edges over many further k-points): 8 s on 16 vCPUs (AMD EPYC)."]}}